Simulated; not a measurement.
{"formula": "Cs3Cd2InBr8", "space_group": "P-3m1", "property": "Bader charges", "method": {"name": "r²SCAN+rVV10, with Bader's analysis of the density", "program": "our DFT code", "known_error": "In our tests on over 100 crystals, our DFT code's and VASP's mean charges of an element differed by 0.01 e in the median, and by about 0.3 e at most, in perchlorates, where our DFT code's match a calculation with all the electrons."}, "notes": ["A Bader charge is not an oxidation state: in a salt it's usually smaller, and in an alloy it also counts how the atoms share the space.", "Our own script averages the atoms' charges, and gives any maximum of the density on a bond between two like atoms of a non-metal or metalloid to those atoms.", "The remaining notes are on the crystal's structure and ground state.", "The gap of a halide in r²SCAN+rVV10 is typically 25 to 35% too narrow, by our tests."], "values": {"mean_charges_e": {"Cs": 0.88, "Cd": 1.0, "In": 0.75, "Br": -0.67}, "mean_basin_volumes_Å3": {"Cs": 43.0, "Cd": 21.6, "In": 27.2, "Br": 44.4}}, "structure": {"cell": {"a": 7.9, "c": 10.324}, "sites": [["Cs", "1a", 0, 0, 0], ["Cs", "2d", "1/3", "2/3", 0.4001], ["Cd", "2d", "1/3", "2/3", 0.8229], ["In", "1b", 0, 0, 0.5], ["Br", "2d", "1/3", "2/3", 0.0674], ["Br", "6i", 0.1655, 0.8345, 0.7007]], "relaxed_in": "r²SCAN+rVV10", "starting_structure": "a calculated one from the Alexandria database"}, "ground_state": {"method": "r²SCAN+rVV10", "program": "our DFT code", "energy_above_hull_meV_per_atom": 79, "magnetic_order": "none"}, "run_times": {"this_property": ["Our DFT code, r²SCAN+rVV10 single point with Bader charges (14 atoms, 100 k-points): 61 s on 4 vCPUs (Intel Xeon)."]}}